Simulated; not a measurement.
{"formula": "TiVSnC", "space_group": "P-3m1", "property": "Bader charges", "method": {"name": "r²SCAN, with Bader's analysis of the density", "program": "our DFT code", "known_error": "In our tests on over 100 crystals, our DFT code's and VASP's mean charges of an element differed by 0.01 e in the median, and by about 0.3 e at most, in perchlorates, where our DFT code's match a calculation with all the electrons."}, "notes": ["Sites are numbered by element in the order of the structure's list, and are given only where an element's atoms differ by 0.05 e or more.", "A Bader charge is not an oxidation state: in a salt it's usually smaller, and in an alloy it also counts how the atoms share the space.", "Our own script averages the atoms' charges, and gives any maximum of the density on a bond between two like atoms of a non-metal or metalloid to those atoms.", "Electrons between the atoms, as in an electride, count as an atom's unless the density has a maximum there.", "The values leave out spin–orbit coupling.", "The remaining notes are on the crystal's structure and ground state.", "r²SCAN puts grey tin, the reference for Sn, about 0.1 eV per atom too far below white tin, the metal (against the real difference in Mehl et al., arXiv:2010.07168). So a metal's formation energy can be about 0.1 eV too high for each Sn atom, as our fit to measured intermetallics also finds, with a wide scatter. That changes its energy above the hull only where elemental Sn is a competing phase."], "values": {"mean_charges_e": {"Ti": 1.49, "V": 1.23, "Sn": -0.75, "C": -1.97}, "charges_of_unlike_sites_e": {"C1": -2.1, "C2": -1.84}, "mean_basin_volumes_Å3": {"Ti": 9.8, "V": 9.7, "Sn": 24.4, "C": 12.7}}, "structure": {"cell": {"a": 3.142, "c": 13.24}, "sites": [["Ti", "2d", "1/3", "2/3", 0.0846], ["V", "2d", "1/3", "2/3", 0.4274], ["Sn", "2d", "1/3", "2/3", 0.7403], ["C", "1a", 0, 0, 0], ["C", "1b", 0, 0, 0.5]], "relaxed_in": "r²SCAN", "starting_structure": "a calculated one, made by putting other elements into a structure from the Materials Project or the Crystallography Open Database and relaxing it with the learned potential PET-OMat"}, "ground_state": {"method": "r²SCAN", "program": "our DFT code", "energy_above_hull_meV_per_atom": 22, "magnetic_order": "none"}, "run_times": {"this_property": ["Our DFT code, r²SCAN single point with Bader charges (8 atoms, 972 k-points): 20 s on 4 vCPUs (AMD EPYC)."]}}